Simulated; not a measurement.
{"formula": "BeMoF5", "space_group": "C2/c", "property": "effective masses", "method": {"name": "r²SCAN+U without spin–orbit coupling or phonons, as the bare bands' conductivity masses, averaged over each edge's carriers at 300 K", "program": "The DFT code and BoltzTraP2 26.3.1"}, "notes": ["A carrier's mass is the harmonic mean over directions.", "The distance to the next band is the least at one k-point, among the states within 0.1 eV of the edge.", "The moments are held in their order, which a real crystal may have lost at 300 K. Another order, even of nearly the same energy, can halve or double a heavy mass.", "Values are capped at 50 mₑ. A heavier mass is only rough, and the interpolation's noise can make it far too light.", "These masses can depend strongly on the U, and with the same U two codes differed by a quarter in one of our tests. Real carriers in such a crystal may hop as small polarons, which are left out.", "Coordinates of k are in the reciprocal axes of the conventional cell.", "The remaining notes are on the crystal's structure and ground state.", "The gap in r²SCAN+U may be too narrow, but a U on Mo or W can also open a gap in a crystal that is really a metal.", "r²SCAN+U can choose the wrong magnetic order, or give one to a crystal that really has none."], "caution": "Some of these results are doubtful; see the notes after them.", "values": {"electron_mass_mₑ": 1.7, "electron_masses_by_direction_mₑ": {"along [101]": 0.57, "along [10−1]": 36, "along b": 47}, "electron_density_of_states_mass_mₑ": 7.1, "effective_density_of_conduction_states_at_300_K_per_cm3": 4.8e+20, "conduction_bottom_at": "Γ", "distance_to_the_next_conduction_band_of_its_spin_eV": 0.43, "hole_mass_mₑ": 50, "hole_masses_by_direction_mₑ": {"at 2° from [101]": 24, "at 3° from [10−1]": "over 50", "along b": "over 50"}, "hole_density_of_states_mass_mₑ": 27, "effective_density_of_valence_states_at_300_K_per_cm3": 3.6e+21, "valence_top_at": "zone-boundary point k = (0.5, 0.5, 0)", "distance_to_the_next_valence_band_of_its_spin_eV": 0.01}, "structure": {"cell": {"a": 7.752, "b": 7.176, "c": 7.628, "beta": 119.08}, "sites": [["Be", "4e", 0, 0.1466, 0.25], ["Mo", "4c", 0.25, 0.25, 0], ["F", "4e", 0, 0.6569, 0.25], ["F", "8f", 0.1072, 0.2702, 0.1677], ["F", "8f", 0.1514, 0.0209, 0.4224]], "relaxed_in": "r²SCAN+U (U = 2.7 eV on Mo)", "starting_structure": "a calculated one from the Alexandria database"}, "ground_state": {"method": "r²SCAN+U", "program": "dft", "energy_above_hull_meV_per_atom": 14, "magnetic_order": "antiferromagnetic"}, "notes_on_the_results": {"notes": ["Holes, whose edge lies at the zone-boundary point k = (0.5, 0.5, 0): 23.8 mₑ at 2° from [101], 96 at 3° from [10−1] and 130 along b, with a harmonic mean of 50.0. Their density-of-states mass, with all bands and valleys, is 27.4 mₑ. At the edge's own wavevector, the next band of its spin lies 0.07 eV lower. Among the states within 0.1 eV of the edge, that vertical distance falls to about 0.01 eV.", "HSE06 puts the valence top at zone-boundary point k = (1, 0, −0.5), so the holes' masses may differ from these."], "on_the_method": {"known_error": "We have no test on magnets or on bands as narrow as its holes', whose masses depend strongly on the functional and the U, and whose real carriers often hop as small polarons."}}, "run_times": {"this_property": ["r²SCAN+U single point with band energies, 5 runs (14 atoms, 243 k-points, spin-polarised): from 18 s (bands at 264 k-points) to 35 s (bands at 146 k-points) on 16 vCPUs, summing to 2.3 min.", "BoltzTraP2, band interpolation and Boltzmann transport (14 atoms, 8 bands, 675 irreducible k-points): 12 s on 4 vCPUs (AMD EPYC).", "Together these used 38 vCPU-minutes."]}}